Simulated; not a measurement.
{"formula": "C15H12BrFN2O4", "space_group": "P1", "property": "orbital make-up of the electronic states", "method": {"name": "r²SCAN+rVV10, with Löwdin's projections of the states", "program": "our DFT code", "known_error": "In our tests on 61 crystals, our DFT code and VASP agreed within 0.05 eV on a centre and 1 point on a share nine times in ten, but another choice of orbitals often changes a share by 10 to 60% of itself, and typically moves a centre by 0.1 eV, or by 0.3 for an early metal's d and 0.7 for a metal's p."}, "notes": ["Our DFT code projects the states on free atoms' orbitals, made orthogonal by Löwdin's method, and our own script averages over energy, so counts and shares are approximate.", "A shell's centre is the mean energy of the middle 80% of its filled states, over all its element's atoms, and its marks are the means around their 10% and 90% points. Its count includes its share of the bonds, so a formally empty shell has one too.", "What a shell has below the lowest energy that is counted, as in the 2s bands of N, O and F, is left out, so its count can be short.", "Energies are from the valence-band top, and states are counted down to −12 eV. A shell may have gaps between its marks, so its centre is a mean and needn't be a level. Weight in a distant band can pull a mark far out, and the centre too.", "The shares of the highest filled and the lowest empty state are means over any states that are degenerate with them. Those within 0.3 eV can differ, since a flatter band nearby can outweigh that state.", "The rest of the states lies in shells that aren't named, such as most elements' outer s, or in no orbital, as between the atoms.", "These states are calculated without spin–orbit coupling, which would split Br 4p.", "The remaining notes are on the crystal's structure and ground state.", "In a crystal of molecules, the gap in r²SCAN+rVV10 was typically 35 to 45% narrower than by G₀W₀ in our tests."], "structure": {"cell": {"a": 5.571, "b": 7.344, "c": 9.291, "alpha": 108.16, "beta": 100.87, "gamma": 90.57}, "sites": [["C", "1a", 0, 0, 0], ["C", "1a", 0.0042, 0.2395, 0.4304], ["C", "1a", 0.0664, 0.1309, 0.1663], ["C", "1a", 0.2253, 0.3504, 0.4742], ["C", "1a", 0.2837, 0.2485, 0.2135], ["C", "1a", 0.3647, 0.3581, 0.3673], ["C", "1a", 0.4915, 0.9112, 0.476], ["C", "1a", 0.5326, 0.9943, 0.6355], ["C", "1a", 0.6659, 0.8009, 0.407], ["C", "1a", 0.7508, 0.9686, 0.7268], ["C", "1a", 0.7871, 0.0609, 0.8989], ["C", "1a", 0.8848, 0.7783, 0.4978], ["C", "1a", 0.9285, 0.8635, 0.6574], ["C", "1a", 0.9259, 0.13, 0.2757], ["C", "1a", 0.9381, 0.7918, 0.9892], ["H", "1a", 0.101, 0.8447, 0.7254], ["H", "1a", 0.1596, 0.0038, 0.9487], ["H", "1a", 0.3215, 0.9312, 0.4059], ["H", "1a", 0.3925, 0.2547, 0.1297], ["H", "1a", 0.3955, 0.0787, 0.6891], ["H", "1a", 0.5346, 0.4475, 0.403], ["H", "1a", 0.6303, 0.7321, 0.2828], ["H", "1a", 0.755, 0.0415, 0.2424], ["H", "1a", 0.7813, 0.7741, 0.0387], ["H", "1a", 0.9123, 0.6941, 0.8709], ["H", "1a", 0.8965, 0.2351, 0.5152], ["H", "1a", 1.0222, 0.6943, 0.4446], ["O", "1a", 0.0121, 0.3312, 0.8952], ["O", "1a", 0.119, 0.6638, 0.1807], ["O", "1a", 0.3511, 0.7386, 0.0421], ["O", "1a", 0.6821, 0.3856, 0.9898], ["N", "1a", 0.1528, 0.7252, 0.0781], ["N", "1a", 0.8298, 0.2817, 0.9325], ["Br", "1a", 0.3452, 0.4917, 0.6861], ["F", "1a", 0.5743, 0.0393, 0.9471]], "relaxed_in": "r²SCAN+rVV10", "starting_structure": "a measured one from the Crystallography Open Database"}, "values": {"filled_shells": {"C 2p": {"electrons_per_atom": 2.8, "centre_eV": -4.37, "lower_mark_eV": -9.0, "upper_mark_eV": -0.6}, "H 1s": {"electrons_per_atom": 0.7, "centre_eV": -5.3, "lower_mark_eV": -9.4, "upper_mark_eV": -2.6}, "O 2p": {"electrons_per_atom": 4.3, "centre_eV": -3.58, "lower_mark_eV": -8.3, "upper_mark_eV": -1.2}, "N 2p": {"electrons_per_atom": 1.9, "centre_eV": -7.71, "lower_mark_eV": -8.7, "upper_mark_eV": -5.7}, "Br 4p": {"electrons_per_atom": 5.0, "centre_eV": -1.75, "lower_mark_eV": -4.9, "upper_mark_eV": -0.2}, "F 2p": {"electrons_per_atom": 5.2, "centre_eV": -5.67, "lower_mark_eV": -9.1, "upper_mark_eV": -3.3}}, "shares_within_0.3_eV_of_the_valence_band_top_percent": {"C 2p": 64, "Br 4p": 32, "O 2p": 1, "the rest": 1}, "shares_within_0.3_eV_of_the_conduction_band_bottom_percent": {"O 2p": 53, "N 2p": 38, "C 2p": 4, "H 1s": 1, "the rest": 4}, "shares_of_the_highest_filled_state_percent": {"C 2p": 62, "Br 4p": 35, "O 2p": 1, "the rest": 1}, "shares_of_the_lowest_empty_state_percent": {"O 2p": 53, "N 2p": 38, "C 2p": 4, "H 1s": 1, "the rest": 4}}, "ground_state": {"method": "r²SCAN+rVV10", "program": "our DFT code", "energy_above_hull_meV_per_atom": 450, "magnetic_order": "none"}, "run_times": {"this_property": ["Our DFT code, r²SCAN+rVV10 single point with density of states (35 atoms, 60 k-points, 560-point k-mesh for the density of states): 4.1 min on 16 vCPUs (Intel Xeon)."]}}